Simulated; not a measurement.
{"formula": "NpO2Cl", "space_group": "P2_1/m", "property": "refractive index and optical absorption", "method": {"name": "r²SCAN+rVV10 by independent particles, moved to HSE06's gap, without excitons, local fields, phonons or spin–orbit coupling", "program": "dft", "known_error": "We have no test on magnets, and in our tests on 54 other crystals with direct gaps over 1.2 eV, it missed the refractive index measured below the gap by 3% on average."}, "notes": ["Spin–orbit coupling, which is left out, splits a partly filled f shell, and may change the gap and this spectrum markedly.", "The onsets share the error of HSE06's gap. We have no test on such magnets, and in our tests on four magnetic dioxides of actinides HSE06 missed the measured gap by 0.3 eV on average.", "The remaining notes are on the crystal's structure and ground state.", "A partly filled 5f shell has several states in r²SCAN, and a calculation can end in one that is up to 0.1 eV per atom above the lowest, with another gap and another ranking of the magnetic orders. An order of the 5f electrons can distort a crystal far more here than it really does: in our tests it strained a cubic one by 3.5%.", "The ground state's moments on neptunium are the spins alone, without the orbital moments that spin–orbit coupling brings. The real moments on neptunium, and their order, may be quite different, or they may vanish.", "r²SCAN puts the filled 5f levels of neptunium too high and the empty ones too low, so the real gap may be much wider than r²SCAN's, as it was by 1.5 to 2 eV in our tests of three dioxides.", "With spin–orbit coupling a gap in r²SCAN+rVV10 is usually too narrow, so it needn't be nearer the real one than the gap without.", "r²SCAN+rVV10 can choose the wrong magnetic order, or give one to a crystal that really has none."], "values": {"refractive_index_at_long_wavelengths": 2.18, "electronic_permittivity": 4.75, "refractive_index_at_589_nm": 2.29, "refractive_index_at_589_nm_by_polarisation": {"nearly perpendicular to the ab plane": 2.16, "at 5° from a": 2.31, "along b": 2.39}, "birefringence_at_long_wavelengths": 0.194, "birefringence_at_589_nm": 0.23, "abbe_number": 13, "onset_of_direct_absorption_at_1_per_μm_eV": 3.06, "onset_above_band_gap_eV": 0.17, "onset_of_direct_absorption_at_10_per_μm_eV": 3.25, "direct_absorption_at_589_nm_per_μm": 0, "efficiency_of_an_ideal_solar_cell_0.5_μm_thick_by_direct_absorption_percent": 3.8}, "structure": {"cell": {"a": 4.084, "b": 3.9, "c": 9.608, "beta": 101.81}, "sites": [["Np", "2e", 0.0514, 0.25, 0.1704], ["O", "2e", 0.0105, 0.25, 0.9236], ["O", "2e", 0.558, 0.25, 0.1725], ["Cl", "2e", 0.8058, 0.25, 0.6196]], "relaxed_in": "r²SCAN+rVV10", "starting_structure": "a guess, made by putting other elements into a known structure and scaling its cell"}, "ground_state": {"method": "r²SCAN+rVV10", "program": "dft", "energy_above_hull_meV_per_atom": 36, "magnetic_order": "antiferromagnetic"}, "notes_on_the_results": {"notes": ["Every transition is moved up by 1.80 eV, which makes the least direct gap 2.95 eV, as in HSE06. The band gap in HSE06 is 2.89 eV, and without phonons nothing is absorbed between the two.", "The transition across r²SCAN+rVV10's least direct gap is forbidden or nearly so: its Kane energy 2|p|²/m is under 0.01 eV. No transition at that point up to 3.0 eV higher has a mean Kane energy of 1 eV.", "The polarisations' onsets lie close together: their spread, from where one reaches 1 per μm to where all do, is 0.05 eV.", "Up to 10 eV, the mean ε₂, smoothed by 0.1 eV, has peaks of 1.6 at 3.3 eV, 5.0 at 5.1 eV, 4.4 at 5.9 eV and 2.9 at 8.8 eV.", "Sunlight (AM1.5G) offers 2.5 mA/cm² above the band gap of 2.89 eV, of which a film 500 nm thick on a mirror, with no reflection at its front, absorbs 1.6 by direct transitions. With only the radiative loss of a perfect absorber with that gap, a film's efficiency would be 3.8%. That is as uncertain as the absorption near the edge.", "The shift exceeds the gap that it corrects, so the strength of the absorption near the edge is uncertain. Where that absorption is strong, the index is uncertain too, even at long wavelengths. In a magnet one shift for all transitions is crude, and those within an ion's own shell, which colour many such crystals, are missing. Local fields would lower the index and the absorption most for light polarised perpendicular to its layers. In our tests on four layered semiconductors, that index less the one within the layers was 0.2 to 0.6 too high, so a large birefringence may be half the real one, and a small one many times too small or of the wrong sign. With Np, spin–orbit coupling could lower the edge by anything from almost nothing to about 1.2 eV, and no value from this spectrum is corrected for that. If p, d or f levels of Np form a band edge, spin–orbit coupling mixes them, which can brighten a weak or forbidden transition, though not one that parity forbids. r²SCAN+rVV10 misplaces the f levels of Np, so the transitions from or to them are unreliable.", "The remaining notes are on the crystal's structure and ground state.", "The crystal's relaxation began in space group Cmcm with 8 atoms in the primitive cell, and didn't keep that symmetry."]}, "run_times": {"this_property": ["HSE06 single point with band energies, 2 runs (16 atoms, 32 k-points, bands at 6 k-points, spin-polarised): 9.5 to 17 min each on 16 vCPUs (Intel Xeon).", "PBEsol+U single point, 2 runs (16 atoms, 12 k-points, spin-polarised): 27 to 63 s each on 4 vCPUs (Intel Xeon).", "PBEsol+U search for the lowest filling of the orbitals (16 atoms, 12 k-points, spin-polarised, light settings): 2.1 min on 4 vCPUs (Intel Xeon).", "r²SCAN+rVV10 single point with independent-particle optics, 2 runs (16 atoms, 147 k-points, spin-polarised): 4.1 min (1 k-point for the optics, 71 empty bands) and 21 min (107 empty bands, k·p interpolation between the k-points) on 16 vCPUs (Intel Xeon).", "Together these used 14 vCPU-hours."]}}